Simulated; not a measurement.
{"formula": "GeV4Se4S4", "space_group": "F-43m", "property": "Bader charges", "method": {"name": "r²SCAN, with Bader's analysis of the density", "program": "our DFT code", "known_error": "In our tests on over 100 crystals, our DFT code's and VASP's mean charges of an element differed by 0.01 e in the median, and by about 0.3 e at most, in perchlorates, where our DFT code's match a calculation with all the electrons."}, "notes": ["A Bader charge is not an oxidation state: in a salt it's usually smaller, and in an alloy it also counts how the atoms share the space.", "Our own script averages the atoms' charges, and gives any maximum of the density on a bond between two like atoms of a non-metal or metalloid to those atoms.", "The remaining notes are on the crystal's structure and ground state.", "r²SCAN can choose the wrong magnetic order, or give one to a crystal that really has none."], "caution": "The crystal's structure or ground state is in some doubt; see the notes after the results.", "values": {"mean_charges_e": {"Ge": 1.0, "V": 1.43, "Se": -0.74, "S": -0.94}, "mean_basin_volumes_Å3": {"Ge": 16.5, "V": 9.8, "Se": 25.9, "S": 25.5}}, "structure": {"cell": {"a": 10.149}, "sites": [["Ge", "4a", 0, 0, 0], ["V", "16e", 0.3968, 0.3968, 0.3968], ["Se", "16e", 0.1358, 0.1358, 0.1358], ["S", "16e", 0.6225, 0.6225, 0.6225]], "relaxed_in": "r²SCAN", "starting_structure": "a calculated one from the Open Quantum Materials Database"}, "ground_state": {"method": "r²SCAN", "program": "our DFT code", "energy_above_hull_meV_per_atom": 9, "magnetic_order": "antiferromagnetic", "kind_of_order_is_decided_in_this_method": false}, "notes_on_the_results": {"notes": ["The remaining notes are on the crystal's structure and ground state.", "The magnetic order is undecided, since the states that were compared may fill their orbitals differently.", "In its magnetic order, a distortion strains the crystal by up to 1.0% and shifts atoms by up to 0.02 Å, which is averaged out in the structure that is given.", "Calculated moments can open a gap as narrow as this crystal's in one that is really a metal, as r²SCAN's do in TaSe₂, though a real gap may also be wider."]}, "run_times": {"this_property": ["Our DFT code, r²SCAN single point with Bader charges (26 atoms, 216 k-points, spin-polarised): 1.9 min on 16 vCPUs (AMD EPYC)."]}}